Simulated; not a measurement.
{"film": "amorphous In–Sn–Zn oxide (In:Sn:Zn = 1:1:1)", "atoms_in_a_cell": {"In": 20, "Sn": 20, "Zn": 20, "O": 90}, "method": "Plane-wave PAW calculations in our DFT code, on periodic amorphous cells of 52 to 72 metal atoms, which a learned potential quenched and r²SCAN relaxed. The other methods are single points there, and the nuclei are at rest. DD-PBE0 has 1/ε∞ of exact exchange, and HISS is a double range-separated hybrid. DD-RSH-CAM has Thomas and Fermi's range here, counting any filled outer d shells, which isn't fitted to ε(q) as the published method's is. In the gaps that share is 0.256 and that range 1.28 Å⁻¹, while for ε∞ DD-PBE0's share is 1.11 over r²SCAN's ε∞ of the cell. The structures are from the one k-point (¼, ¼, ¼), and the levels and masses from a 2×2×2 mesh that includes Γ. Permittivities are by perturbation theory, with the field on a shifted 2×2×2 mesh in r²SCAN, and at that one k-point in DD-PBE0, which lowered a hybrid's ε∞ by 1% in a cell of InGaZnO₄. The middle of the smooth cutoff is at 540 eV, or 510 in the hybrids and 570 in TASK, and the ageing's trials were at 330.", "film's_making": "The film is modelled by 6 cubic and periodic cells of 150 atoms, with no surface and no hydrogen of their own. They're fully oxidised (In at +3, Sn at +4, Zn at +2), so no cation dopes them, and they have no carriers. A learned potential cooled each from a melt, at 30 K/ps from 1,900 to 700 K, at no pressure. Its cations began mixed at random, and cells so small can't show whether they would separate. 1 more of this film's cells was dropped for beginning to crystallise. r²SCAN relaxed the cells to zero pressure, though a cube keeps a shear stress, mostly of 1 to 2 GPa, and aged them: it put a vacancy (neutral, and +2) or a proton at each O, or a hydride beside each metal atom, relaxed, undid that and relaxed again, and kept forms that were over 0.04 eV lower with no O–O or metal–metal bond. A wider search can still find lower ones. A sputtered or ALD film isn't made so, and its structure may differ.", "definitions": "The gap is from the highest filled level to the lowest empty one. The former is a localised tail state, so it isn't a Tauc gap. An edge's zero is the electrostatic potential within 0.5 Å of the O nuclei, less the free atom's, as a mean. It depends on the PAW datasets, so only changes between films in one method mean anything. Those aren't band offsets, since the zero moves with O's neighbours, as a core level does. The mass is the mean of three at the conduction band's minimum, with no carriers. The ions' part is harmonic and at fixed strain, and one soft mode can raise it greatly, so a film's is its cells' median. A metal atom is bonded to each O within 2.65 Å for In, 2.6 Å for Sn and 2.5 Å for Zn. The number of atoms that a state is spread over is the inverse of the sum of their shares' squares. Bragg strength is the mean of the three largest |⟨exp(ik·r)⟩|², and crystal-like atoms are counted by Steinhardt's q₆, each for the more ordered of the cations and the anions. A cell that passed 0.35 or 25% was dropped.", "known_errors": "The following tests are of the same methods in amorphous In–Ga–Zn oxides, and not in this film. In one cell of InGaZnO₄, Γ alone gave gaps within 0.05 eV (1.1%) of this mesh's in r²SCAN, TASK, HSE06, PBE0, DD-RSH-CAM and G₀W₀, and finer meshes raised r²SCAN's ε∞ by 0.4%. G₀W₀'s gap there, at Γ, was 21% wider from HSE06 than from r²SCAN. Before any ageing, eight cells of InGaZnO₄ that were three times as large had mean gaps at Γ 11 ± 4% narrower in r²SCAN and 7 ± 2% in HSE06 than eight of 168 atoms (with standard errors). So the gap isn't converged in size, probably since a larger cell holds a deeper tail state. In r²SCAN those cells were 1.3 ± 0.8% denser, and their mean bonds 0.1 to 0.2% longer. For ten cells drawn at random across the films, r²SCAN in VASP (at 600 eV, with its own PAW datasets) gave gaps at Γ 1.2 to 2.7% narrower than our DFT code's, and pressures of 0.8 to 1.1 GPa, which our DFT code's stiffnesses turn into 0.8 to 1.2% more volume. With harder datasets, at 750 eV and Γ alone, one of them had −0.6 GPa.", "lab_check": "Measured amorphous oxides with Sn, Si or Mg were compared with the nearest of our films, or with a mean of two. Films with W, Al, Hf or any other added cation weren't checked, nor were any masses, edges or permittivities. Four densities, of In–Si and In–Sn oxides, were 7.2% off in r²SCAN (root mean square), and their changes by 60% of the measured ones, which misses our bars of 5 and 50%. In–Si's three were 5 to 9% too high and In–Sn's 4% too low, but they were measured in different ways. With no bar set, ours were 16 and 21% denser than an ALD Sn–Zn oxide and SnO₂ from solution. The peaks of nine In–O, Sn–O and Zn–O bond lengths were 0.8% off (root mean square), within our bar of 2%. Against six measured gaps of oxides with Sn or Mg, HSE06's were 17 to 45% too narrow (31% on average), which misses our bar of 15%, r²SCAN's 63% and TASK's 36%, while DD-RSH-CAM's were on average 18% too wide. HISS's and DD-PBE0's were 12 and 15% off, either way (root mean squares). No method gave the changes from film to film better than guessing none, though the papers' ways of reading a gap differ by about as much as their films do. A measured gap is an extrapolated onset, which leaves out the tail states that set these.", "network_in_r²SCAN": {"percent_of_atoms_by_their_number_of_bonds": {"In": {"4": 2, "5": 37, "6": 59, "7": 2}, "Sn": {"5": 17, "6": 83}, "Zn": {"3": 3, "4": 61, "5": 33, "6": 2}, "O": {"2": 1, "3": 49, "4": 51, "5": 0}}, "bonds'_quartiles_Å": {"In–O": [2.114, 2.164, 2.242], "Sn–O": [2.028, 2.064, 2.112], "Zn–O": [1.948, 2.01, 2.092]}, "percent_of_linked_polyhedra_that_share": {"a corner": 74, "an edge": 25, "a face": 1}, "radius_of_a_cell's_widest_void_to_the_nuclei_Å": 2.4, "Bragg_strength": 0.19, "percent_of_crystal-like_atoms": 7, "mean_Bader_charges_e": {"In": 1.95, "Sn": 2.54, "Zn": 1.32, "O": -1.29}}, "edge_states_in_HSE06": {"highest_filled": {"atoms_that_it_is_spread_over": 10, "percent_on": {"In": 2, "Sn": 1, "Zn": 11, "O": 86}}, "lowest_empty": {"atoms_that_it_is_spread_over": 135, "percent_on": {"In": 19, "Sn": 16, "Zn": 12, "O": 52}}}, "warnings_on_these_values": ["permittivities: soft_polar_mode (in 5 of 6 cells)", "DD-PBE0's ε∞: coarse_field_mesh (in 6 of 6 cells)"], "values": {"gap, in eV": {"mean": {"r²SCAN": 1.02, "TASK": 1.87, "HSE06": 2.08, "HISS": 3.01, "DD-PBE0": 2.83, "DD-RSH-CAM": 3.64}, "standard_deviation_over_cells": {"r²SCAN": 0.13, "TASK": 0.15, "HSE06": 0.13, "HISS": 0.15, "DD-PBE0": 0.13, "DD-RSH-CAM": 0.12}}, "valence edge against a reference at the O atoms, in eV": {"mean": {"r²SCAN": -10.07, "TASK": -10.55, "HSE06": -10.87, "HISS": -11.89, "DD-PBE0": -11.33, "DD-RSH-CAM": -12.14}, "standard_deviation_over_cells": {"r²SCAN": 0.14, "TASK": 0.16, "HSE06": 0.15, "HISS": 0.16, "DD-PBE0": 0.15, "DD-RSH-CAM": 0.15}}, "conduction edge against a reference at the O atoms, in eV": {"mean": {"r²SCAN": -9.05, "TASK": -8.68, "HSE06": -8.79, "HISS": -8.87, "DD-PBE0": -8.49, "DD-RSH-CAM": -8.5}, "standard_deviation_over_cells": {"r²SCAN": 0.03, "TASK": 0.04, "HSE06": 0.04, "HISS": 0.04, "DD-PBE0": 0.04, "DD-RSH-CAM": 0.04}}, "electron's effective mass, in m₀": {"mean": {"r²SCAN": 0.209, "TASK": 0.259, "HSE06": 0.232}, "standard_deviation_over_cells": {"r²SCAN": 0.004, "TASK": 0.006, "HSE06": 0.005}}, "optical permittivity ε∞": {"mean": {"r²SCAN": 4.37, "DD-PBE0": 3.91}, "standard_deviation_over_cells": {"r²SCAN": 0.05, "DD-PBE0": 0.05}}, "ions' part of the static permittivity": {"median": {"r²SCAN": 11.1}, "standard_deviation_over_cells": {"r²SCAN": 1.8}}, "density, in g/cm³": {"mean": {"r²SCAN": 6.49}, "standard_deviation_over_cells": {"r²SCAN": 0.08}}, "mean In–O bond, in Å": {"mean": {"r²SCAN": 2.192}, "standard_deviation_over_cells": {"r²SCAN": 0.013}}, "mean Sn–O bond, in Å": {"mean": {"r²SCAN": 2.079}, "standard_deviation_over_cells": {"r²SCAN": 0.007}}, "mean Zn–O bond, in Å": {"mean": {"r²SCAN": 2.036}, "standard_deviation_over_cells": {"r²SCAN": 0.006}}, "mean number of bonds of In": {"mean": {"r²SCAN": 5.6}, "standard_deviation_over_cells": {"r²SCAN": 0.15}}, "mean number of bonds of Sn": {"mean": {"r²SCAN": 5.83}, "standard_deviation_over_cells": {"r²SCAN": 0.08}}, "mean number of bonds of Zn": {"mean": {"r²SCAN": 4.35}, "standard_deviation_over_cells": {"r²SCAN": 0.07}}, "mean number of bonds of O": {"mean": {"r²SCAN": 3.51}, "standard_deviation_over_cells": {"r²SCAN": 0.05}}}, "ageing_in_r²SCAN": {"trials": 3047, "distinct_lower_forms_found,_summed_over_their_rounds": 22, "lower_forms_taken": 6, "each_cell's_fall_in_energy_eV": [0.0, 0.12, 0.23, 0.98, 0.0, 0.0], "like_trials_afterwards_at_random_sites": 144, "falls_of_over_0.04_eV_in_those": []}, "note_on_the_runs": "A run of the ageing, or of its test, holds up to about 50 relaxations, of which only the longest gives the steps and atoms below. A figure in a warning there is one run's.", "run_times": ["anneals by molecular dynamics, and relaxations with a learned potential, and not DFT, 3 runs (150 atoms): 143 to 735 s each on one shared H100.", "r²SCAN relaxation of the atoms and the volume, in our DFT code, 12 runs (150 atoms): 28 to 131 s each on 16 vCPUs (AMD EPYC, Intel Xeon).", "rough r²SCAN relaxations that age the cell, in our DFT code, 1019 runs (149 to 151 atoms): 104 to 2,501 s each on 8 vCPUs (AMD EPYC, Intel Xeon).", "permittivities by perturbation theory, in r²SCAN and then DD-PBE0, in our DFT code, 6 runs (150 atoms): 70 to 93 s each on one H100.", "single points in r²SCAN, TASK, HSE06, HISS, DD-PBE0, DD-RSH-CAM, with the search for lower states, in our DFT code, 6 runs (150 atoms): 145 to 175 s each on one H100.", "effective masses by perturbation theory, in r²SCAN, TASK and HSE06, in our DFT code, 6 runs (150 atoms): 21 to 30 s each on one H100.", "r²SCAN relaxations that test the cell's ageing, in our DFT code, 6 runs (149 to 151 atoms): 1,652 to 1,991 s each on 16 vCPUs (Intel Xeon).", "r²SCAN relaxations of the ageing's lower forms, in our DFT code, 6 runs (150 atoms): 62 to 610 s each on 16 vCPUs (Intel Xeon)."]}